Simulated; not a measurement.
{"formula": "GdCu2O4", "space_group": "C2/c", "property": "barrier to an ion's migration", "of": {"ion": "O", "charge": -2, "mechanism": "vacancy", "path": "the easiest that leads in all three directions"}, "method": {"name": "r²SCAN in a supercell, on paths from nudged elastic bands in the learned potential PET-OMat", "program": "The DFT code, with UPET 0.3.1 and ASE 3.30 for the paths", "known_error": "For doubly charged ions in magnets we have compared only two barriers with measurements, and r²SCAN+U was within the measured range for Co in CoO, and 0.4 eV above it for Ni in NiO, where half of that came from a saddle that ended in a higher electronic state."}, "notes": ["The barrier is the least energy, above the lowest form of one isolated vacancy, at which the hops that were found join into one network in three directions. The energy to make the vacancy, its binding to other defects, and zero-point motion are left out.", "The supercell has 84 atoms and repeats every 9.6 Å, with the crystal's lattice held. The vacancy is made by removing O²⁻, against a uniform background charge, so no polaron goes with it.", "The potential's own figures and the size corrections come from structures that the learned potential PET-OMat relaxed and DFT didn't. The potential was trained on PBE, and has no notion of charge.", "Each energy has its own size correction, for the strain between the defect and its periodic copies, which the potential finds in a cell of 252 atoms. By a sum over point charges, the charge's interaction with its copies makes the barrier too high by about 0.5 eV divided by the static permittivity, which wasn't calculated.", "The limiting hop is that of DFT's path, and needn't be the one that sets the potential's own barrier.", "An element's sites are numbered in the order in which the structure lists them.", "The search follows a limited number of forms and hops, and can miss a lower path.", "Fixed settings of the search for hops, unless a run says otherwise: BFGS relaxes the defect's forms to 0.015 eV/Å or for 150 steps, whichever comes first. Each hop is first relaxed halfway along, in up to 5 of the roomiest ways past the atoms in between. Only hops that may bear on a barrier, and a few more, get a band, by one of those ways. Another way gets one only if its middle lies below that band's top, so a lower way can be missed. A band starts with 5 to 9 images between its ends, and has springs of 1 eV/Å² and the improved tangent. FIRE moves it to 0.3 eV/Å or for 25 steps, and then, with its top image climbing and looser limits for the others, to 0.04 eV/Å or for 80 steps. A band that passes a resting place is split there. A top image that hasn't settled is then moved on its own, by BFGS. A hop is given up if its ends relax to other places, if over 0.12 eV/Å is left on its top image, or if an atom jumps over 2.2 Å between images. In a larger cell BFGS relaxes each form and saddle to 0.01 eV/Å or for 110 steps, with a saddle kept from moving along its unstable mode, or along its band if none is found. It counts as lost there if its fastest atom's distance to one of its 4 nearest neighbours changes by over 0.3 Å. Any band still running 120 minutes into the search is stopped, and so is any relaxation at 180 minutes.", "Fixed settings of the denser bands in PET-OMat: up to 12 hops that still have no saddle, and may decide the easiest path or the barrier that was asked for, get such bands from two starts, and keep the lower. Those have 7 to 35 images between their ends, whatever number the run has set, and springs of 5 eV/Å². FIRE moves them whole for up to 250 steps, and only then do their top images climb, by BFGS. They are given up 220 minutes into the search, and in this potential the search's other two limits on time are 180 minutes longer than usual.", "Fixed settings of DFT's correction of a hop: it takes up to 10 quasi-Newton steps, which start from the potential's force constants and move no atom over 0.2 Å. They end once the next is predicted to change the energy by under 0.02 eV, or 0.06 after the last that is allowed, and that change is added. A saddle whose first forces reach 0.15 eV/Å (rms) is also tested by a step off it, if any step is left.", "The remaining notes are on the crystal's structure and ground state.", "r²SCAN can choose the wrong magnetic order, or give one to a crystal that really has none."], "caution": "Some of these results are doubtful; see the notes after them.", "structure": {"cell": {"a": 7.926, "b": 9.613, "c": 5.656, "beta": 133.74}, "sites": [["Gd", "4e", 0, 0.3754, 0.25], ["Cu", "4a", 0, 0, 0], ["Cu", "4c", 0.25, 0.25, 0], ["O", "8f", 0.1526, 0.178, 0.1901], ["O", "8f", 0.2145, 0.4244, 0.1019]], "relaxed_in": "r²SCAN", "starting_structure": "a calculated one from the Materials Project"}, "values": {"barrier_in_all_three_directions_eV": 0.87, "hops_calculated_in_DFT": [{"between": "O1 and O1", "length_Å": 2.93, "direction": "along [2 0 −1]", "saddle_above_the_lowest_form_eV": 0.63}, {"between": "O1 and O2", "length_Å": 2.54, "saddle_above_the_lowest_form_eV": 0.84}, {"between": "O1 and O2", "length_Å": 2.59, "saddle_above_the_lowest_form_eV": 0.87}], "energy_above_the_lowest_form_eV": {"O2": 0.0, "O1": 0.0}, "neighbours_of_the_moving_ion": {"at_the_limiting_saddle": "1 Cu at 1.78 Å and 2 Gd at 2.21 to 2.53 Å", "nearest_other_atom_there": "Cu at 2.58 Å", "nearest_Cu_there_had_they_not_moved": "1.59 Å", "nearest_Cu_when_it_is_on_its_lattice_site": "2 at 1.86 to 1.92 Å"}, "size_correction_in_the_barrier_eV": -0.05, "by_the_learned_potential_alone": {"barrier_in_all_three_directions_eV": 0.87, "energies_along_the_limiting_hop_without_size_correction_eV": [0.0, 0.38, 0.86, 0.69, 0.38, 0.16, 0.02], "limiting_hop_bows_by_Å": 0.3}}, "ground_state": {"method": "r²SCAN", "program": "dft", "energy_above_hull_meV_per_atom": 0, "magnetic_order": "antiferromagnetic"}, "notes_on_the_results": {"notes": ["As the potential relaxes it, without DFT, the vacancy is lowest at O2. It is as low at O1.", "The path also needs 1 other kind of hop, with a lower saddle, which this calculation left to the potential.", "The supercell's net moment is 0.0 μB with the vacancy at rest, and 0.0 at the saddle. Each was started from one pattern of spins, and other states of the spins or orbitals, which weren't searched, could shift the barrier.", "On the potential's vacancy and saddle, r²SCAN found forces of 0.27 eV/Å (rms). Relaxing them in r²SCAN moved atoms by up to 0.22 Å. That took 2 steps for the vacancy and 3 steps for the saddle.", "Of 20 candidate hops, the potential has a finished band for 9. With no correction for the cell's size, it has the limiting hop's top at 0.86 eV. The lowest hops that this calculation left to the potential are one from O2 to O2, of 2.95 Å in the ac plane, with its top at 0.63 eV; one from O1 to O2, of 2.85 Å, at 1.04 eV; one from O1 to O2, of 2.69 Å, at 1.14 eV. Those with no finished band include one from O1 to O2, of 3.45 Å, whose roughly relaxed middle lies at 2.06 eV.", "No barrier is given for the easiest path, since DFT didn't settle the saddle in 10 steps from the learned potential's structure.", "To the potential this lattice is squeezed, with a mean pressure of 4.5 GPa, which can shift its own values. PET-OMat takes no spins as input, and learned mostly from parallel ones.", "In the supercell the potential has 0.86 eV for the saddle that limits its own easiest path, and on the same structures, with no atom moved, a second potential, MACE-MPA-0, has 0.80 eV.", "The remaining notes are on the crystal's structure and ground state.", "Without a U, the gap in r²SCAN of a compound with moments on an open d shell can be several times too narrow."]}, "run_times": {"this_property": ["The learned potential PET-OMat, relaxations and nudged elastic bands for a vacancy's hops, then single points of the smaller cell in MACE-MPA-0 (83 atoms, at least 9 paths, minima and saddles relaxed again with 251 atoms): 6.2 min on 16 vCPUs (AMD EPYC).", "The learned potential PET-OMat, finite-difference Hessian to precondition DFT's steps, 5 runs (83 atoms): 49 to 66 s each on 4 vCPUs, summing to 4.7 min.", "r²SCAN single point, 22 runs (83 atoms, 6 k-points, spin-polarised, charged cell): 32 s to 1.8 min each on 16 vCPUs, summing to 23 min.", "Together these used 8.0 vCPU-hours."]}}